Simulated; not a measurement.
{"formula": "Sc4Sb2O", "space_group": "I4/mmm", "property": "electric field gradients and quadrupole couplings", "method": {"name": "r²SCAN", "program": "dft", "known_error": "In our tests on 74 crystals, 83 quadrupole couplings of various elements lay typically 10% from the measured ones, and within 25% four times in five, though small ones can be far off."}, "notes": ["The gradients are for atoms at rest. Vzz is the tensor's principal value of largest size. A coupling is the size of eQVzz/h, for the isotope's tabulated quadrupole moment Q (Stone, IAEA, INDC(NDS)-0833, 2021). A site's number counts its element's sites in the structure's order.", "Spin–orbit coupling is left out, which can move the gradients at and beside Sb. In our tests it moved some heavy elements' by next to nothing, and Bi's in Bi₂Se₃ by over half."], "caution": "Some of these results are doubtful; see the notes after them.", "structure": {"cell": {"a": 4.204, "c": 15.863}, "sites": [["Sc", "4c", 0, 0.5, 0], ["Sc", "4e", 0, 0, 0.1764], ["Sb", "4e", 0, 0, 0.3608], ["O", "2a", 0, 0, 0]], "relaxed_in": "r²SCAN", "starting_structure": "a calculated one from the Alexandria database"}, "values": {"sites": {"Sc1": {"Vzz_1e21_V_per_m2": -5.75, "asymmetry": 0.1, "isotope": "45Sc", "quadrupole_coupling_size_MHz": 30.6, "highest_NQR_line_MHz": 6.55}, "Sc2": {"Vzz_1e21_V_per_m2": -0.51, "asymmetry": 0.0, "isotope": "45Sc", "quadrupole_coupling_size_MHz": 2.73, "highest_NQR_line_MHz": 0.585}, "Sb": {"Vzz_1e21_V_per_m2": 0.18, "asymmetry": 0.0, "Vzz_axis": "along c (towards a neighbouring Sc)", "isotope": "121Sb", "quadrupole_coupling_size_MHz": 2.32, "highest_NQR_line_MHz": 0.695}, "O": {"Vzz_1e21_V_per_m2": 4.01, "asymmetry": 0.0, "isotope": "17O", "quadrupole_coupling_size_MHz": 2.49, "highest_NQR_line_MHz": 0.746}}}, "ground_state": {"method": "r²SCAN", "program": "dft", "energy_above_hull_meV_per_atom": 89, "magnetic_order": "none"}, "notes_on_the_results": {"notes": ["At Sb, a coarser mesh of k-points changes the gradient by 15%.", "By Löwdin's projections, Sb's p orbital along the axis of Vzz holds 1.36 electrons, and the two across it 1.37 each on average. These counts move charge from anions to cations, so they compare only between sites with like neighbours, and to about 0.03 electron. In our tests an imbalance of under 0.2 electron followed the gradient poorly.", "At Sc1, Sc2 and O, a coarser mesh of k-points may change the gradient by up to a quarter, or by 0.04 × 10²¹ V/m² where it is small."]}, "run_times": {"this_property": ["r²SCAN single point with electric field gradients (7 atoms, 3,087 k-points): 10 s on 16 vCPUs (AMD EPYC).", "r²SCAN single point with electric field gradients (7 atoms, 1,600 k-points): 22 s on 4 vCPUs (AMD EPYC).", "r²SCAN single point (7 atoms, 800 k-points): 10 s on 4 vCPUs (AMD EPYC).", "Together these used 4.8 vCPU-minutes."]}}